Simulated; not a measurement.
{"formula": "CuI", "space_group": "F-43m", "property": "the elastic constants, and the bulk, shear and Young's moduli, in a hybrid", "method": {"name": "small strains in a hybrid, starting from the crystal as relaxed in B3LYP", "program": "dft", "run_in": "B3LYP", "as_run": ["The DFT code strained the relaxed crystal in B3LYP. Its stresses are corrected for a coarse k-mesh by runs of r²SCAN."], "in_general": "The crystal is strained slightly along each independent direction, in the hybrid that relaxed it and its own magnetic order. Each cell's atoms are relaxed on a coarse k-mesh, and r²SCAN's change of stress on a fine one corrects for that, except in a magnetic or correlated insulator, or where a strain nearly closes r²SCAN's gap. The moduli are Hill's means at 0 K. The DFT code relaxes the crystal and each strained cell's atoms, and gives the stresses. Our own scripts combine them and fit the constants."}, "notes": ["The DFT code strained the relaxed crystal in B3LYP. Its stresses are corrected for a coarse k-mesh by runs of r²SCAN."], "values": {"bulk_modulus_in_GPa": 31, "shear_modulus_in_GPa": 14, "Young's_modulus_in_GPa": 36}, "structure": {"cell": {"a": 6.223}, "sites": [["Cu", "4a", 0, 0, 0], ["I", "4c", 0.25, 0.25, 0.25]], "relaxed_in": "B3LYP", "starting_structure": "a measured one from the Crystallography Open Database"}, "notes_on_the_results": {"notes": ["Elastic constants in GPa (atoms relaxed under strains of about 1%): C₁₁ = 42.3, C₁₂ = 25.6, C₄₄ = 19.7.", "A polycrystal, by Hill's mean: bulk modulus 31.2 GPa, shear modulus 13.9 GPa, Young's modulus 36.4 GPa, Poisson's ratio 0.31.", "Held at the hybrid's lattice and not its own, and with its atoms relaxed, r²SCAN gives a bulk modulus of 25.3 GPa and a shear modulus of 15.0 GPa."]}, "run_times": {"this_calculation": ["r²SCAN relaxation in a fixed cell for the elastic constants, 3 runs (2 atoms, 7×7×7 k-mesh): from 5 s (1 step) to 17 s (3 steps) on 4 vCPUs (AMD EPYC), summing to 39 s.", "B3LYP relaxation in a fixed cell for the elastic constants, 2 runs (2 atoms, 5×5×5 k-mesh, 3 steps): 23 to 25 s each on 16 vCPUs (Intel Xeon).", "r²SCAN single point for the elastic constants, 4 runs (2 atoms): from 2 s (5×5×5 k-mesh) to 3 s (7×7×7 k-mesh) on 4 vCPUs (AMD EPYC), summing to 11 s.", "Together these used 16 vCPU-minutes."]}}